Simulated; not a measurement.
{"formula": "Zn2MnWO6", "space_group": "R3", "property": "refractive index and optical absorption", "method": {"name": "r²SCAN+U by independent particles, moved to HSE06's gap, without excitons, local fields, phonons or spin–orbit coupling", "program": "dft", "known_error": "We have no test on magnets, and in our tests on 54 other crystals with direct gaps over 1.2 eV, it missed the refractive index measured below the gap by 3% on average."}, "notes": ["In a magnet one shift for all transitions is crude, and those within an ion's own shell, which colour many such crystals, are missing. If p, d or f levels of W form a band edge, spin–orbit coupling mixes them, which can brighten a weak or forbidden transition, though not one that parity forbids.", "Spin–orbit coupling, which is left out, narrows the band gap by an estimated 0.08 eV, and may move the onsets by as much.", "The onsets share the error of HSE06's gap. In our tests on 44 magnetic insulators of 3d metals, HSE06 missed the measured gap, mostly an edge of absorption, by 0.7 eV on average, and was usually too wide.", "The remaining notes are on the crystal's structure and ground state.", "In our tests on oxides of divalent Mn or Ni, the gap in r²SCAN with a U was mostly too narrow, by up to 1.8 eV.", "r²SCAN+U can choose the wrong magnetic order, or give one to a crystal that really has none."], "structure": {"cell": {"a": 5.234, "c": 14.009}, "sites": [["Zn", "3a", 0, 0, 0], ["Zn", "3a", 0, 0, 0.4658], ["Mn", "3a", 0, 0, 0.7109], ["W", "3a", 0, 0, 0.2113], ["O", "9b", 0.0148, 0.6993, 0.2764], ["O", "9b", 0.0487, 0.3774, 0.7814]], "relaxed_in": "r²SCAN+U (U = 1.7 eV on Mn and 3 eV on W)", "starting_structure": "a calculated one from the Alexandria database"}, "values": {"refractive_index_at_long_wavelengths": 2.23, "electronic_permittivity": 4.98, "refractive_index_at_589_nm": 2.35, "refractive_index_at_589_nm_by_polarisation": {"across c": 2.37, "along c": 2.31}, "birefringence_at_long_wavelengths": 0.05, "birefringence_at_589_nm": 0.058, "abbe_number": 12, "onset_of_direct_absorption_at_1_per_μm_eV": 3.13, "onset_above_band_gap_eV": 0.0, "onset_of_direct_absorption_at_10_per_μm_eV": 3.31, "direct_absorption_at_589_nm_per_μm": 0, "efficiency_of_an_ideal_solar_cell_0.5_μm_thick_by_direct_absorption_percent": 3.2}, "ground_state": {"method": "r²SCAN+U", "program": "dft", "energy_above_hull_meV_per_atom": 68, "magnetic_order": "antiferromagnetic"}, "notes_on_the_results": {"notes": ["Every transition is moved up by 0.81 eV, which makes the least direct gap 3.13 eV, as in HSE06. That is also its band gap.", "The transition across r²SCAN+U's least direct gap is weak: its Kane energy 2|p|²/m is 0.17 eV, as a mean over polarisations (0.25 across c and 0.01 along c). The first transition at that point whose mean Kane energy is 1 eV or more lies 2.31 eV higher.", "The polarisations' onsets lie close together: their spread, from where one reaches 1 per μm to where all do, is 0.06 eV.", "Up to 10 eV, the mean ε₂, smoothed by 0.1 eV, has peaks of 4.0 at 3.7 eV and 6.3 at 5.8 eV.", "Sunlight (AM1.5G) offers 1.2 mA/cm² above the band gap of 3.13 eV, of which a film 500 nm thick on a mirror, with no reflection at its front, absorbs 1.2. With only the radiative loss of a perfect absorber with that gap, a film's efficiency would be 3.2%."]}, "run_times": {"this_property": ["HSE06 single point with band energies (20 atoms, 32 k-points, bands at 2 k-points, spin-polarised): 75 s on 16 vCPUs (Intel Xeon).", "r²SCAN+U single point with independent-particle optics (20 atoms, 196 k-points, 161 bands, k·p interpolation between the k-points, spin-polarised): 96 s on 16 vCPUs (Intel Xeon).", "r²SCAN+U single point with independent-particle optics (20 atoms, 196 k-points, 1 k-point for the optics, 48 empty bands, spin-polarised): 43 s on 16 vCPUs (Intel Xeon).", "Together these used 57 vCPU-minutes."]}}